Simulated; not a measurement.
{"formula": "La3Ir3Ga2", "space_group": "Cmcm", "property": "Mössbauer parameters", "of": {"nucleus": "193Ir"}, "method": {"name": "r²SCAN", "program": "dft", "known_error": "These runs use's own PAW data, which differ from the ground state's."}, "notes": ["Spin–orbit coupling is left out, which can move the gradients at and beside Ir. In our tests it moved some heavy elements' by next to nothing, and Bi's in Bi₂Se₃ by over half.", "Where the asymmetry is near 1, the signs and Vzz's axis say little."], "structure": {"cell": {"a": 4.143, "b": 12.019, "c": 14.318}, "sites": [["La", "4c", 0, 0.15, 0.25], ["La", "8f", 0, 0.4208, 0.112], ["Ir", "4c", 0, 0.8159, 0.25], ["Ir", "8f", 0, 0.1061, 0.0396], ["Ga", "8f", 0, 0.2791, 0.5802]], "relaxed_in": "r²SCAN", "starting_structure": "a calculated one from the Alexandria database"}, "values": {"sites": {"Ir1": {"isomer_shift_mm_per_s": 1.88, "quadrupole_splitting_mm_per_s": 5.59, "Vzz_1e21_V_per_m2": 32.3, "asymmetry": 0.89, "Vzz_axis": "along a"}, "Ir2": {"isomer_shift_mm_per_s": 1.35, "quadrupole_splitting_mm_per_s": 4.43, "Vzz_1e21_V_per_m2": 24.9, "asymmetry": 1.0}}, "mean_isomer_shift_mm_per_s": 1.52}, "ground_state": {"method": "r²SCAN", "program": "dft", "energy_above_hull_meV_per_atom": 56, "magnetic_order": "none"}, "notes_on_the_results": {"notes": ["The parameters are for atoms at rest. Velocities are for the γ ray of 73 keV. The splitting has the sign of eQVzz, for the ground level's tabulated quadrupole moment Q of +751 mb (Stone, IAEA, INDC(NDS)-0833, 2021). A site's number counts its element's sites in the structure's order.", "At Ir2 the asymmetry is so near 1 that the quadrupole splitting and Vzz have no sign.", "By Löwdin's projections in the DFT code, Ir1's d orbitals hold 8.14 electrons, and dxy + dx²−y² − (dxz + dyz)/2 − dz² is −0.03, with z along the axis of Vzz; Ir2's d orbitals hold 8.13 electrons, and dxy + dx²−y² − (dxz + dyz)/2 − dz² is +0.07, with z along the axis of Vzz. These counts move charge from anions to cations, so they compare only between sites with like neighbours, and to about 0.03 electron. A positive imbalance makes Vzz more positive, but uneven p orbitals, which aren't counted, often outweigh it.", "The isomer shift is against Ir metal, from the density at the nucleus by a straight line that is fitted to the measured shifts of 7 sites. So few sites make the known error itself unsure, and five of them are complex ions, which we calculated in salts of our own choice."]}, "run_times": {"this_property": ["r²SCAN single point with electric field gradients (16 atoms, 576 k-points): 4.2 min on 4 vCPUs (Intel Xeon).", "r²SCAN single point with electric field gradients on a coarser k-mesh as a check (16 atoms, 288 k-points): 2.5 min on 4 vCPUs (Intel Xeon).", "r²SCAN single point (16 atoms, 288 k-points): 39 s on 16 vCPUs (Intel Xeon).", "Together these used 37 vCPU-minutes."]}}